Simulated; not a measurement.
{"formula": "Ni2Sb", "space_group": "P4/nmm", "property": "plasma frequency and Fermi velocity", "method": {"name": "r²SCAN", "program": "The DFT code and BoltzTraP2 26.3.1", "known_error": "In our tests on 28 metals, its plasma frequencies missed the measured ones by 13% in the median and were mostly too high, most of all in the magnets Fe and FeSn, at 1.7 and 2.6 times the measured."}, "notes": ["BoltzTraP2 interpolated the bands from 774 irreducible k-points. The sums over the Fermi surface are at 300 K, without spin–orbit coupling. The plasma frequency is Drude's, unscreened. All electrons are taken to have one mean free path λ, which isn't calculated. Correlations that make electrons heavier are left out.", "These are the figures of the magnetic order that is given, and can change much with that order."], "caution": "The crystal's structure or ground state is in some doubt; see the notes after the results.", "structure": {"origin_choice": 2, "cell": {"a": 3.768, "c": 6.041}, "sites": [["Ni", "2a", 0.75, 0.25, 0], ["Ni", "2c", 0.25, 0.25, 0.2809], ["Sb", "2c", 0.25, 0.25, 0.7025]], "relaxed_in": "r²SCAN", "starting_structure": "a calculated one from the Alexandria database"}, "values": {"plasma_frequency_eV": 5.05, "rms_fermi_velocity_1e5_m_per_s": 4.67, "resistivity_times_mean_free_path_1e-16_ohm_m2": 9.64, "lowest_plasma_frequency_eV": 4.73, "highest_plasma_frequency_eV": 5.2, "resistivity_times_mean_free_path_along_best_axis_1e-16_ohm_m2": 9.04, "resistivity_times_mean_free_path_along_worst_axis_1e-16_ohm_m2": 11.1}, "ground_state": {"method": "r²SCAN", "program": "dft", "energy_above_hull_meV_per_atom": 45, "magnetic_order": "antiferromagnetic", "kind_of_order_is_decided_in_this_method": false}, "notes_on_the_results": {"notes": ["The plasma frequency is 5.20 eV in the ab plane and 4.73 along c, with a root mean square of 5.05. On their own k-mesh, these sums have 0.64 states per eV and atom at the Fermi level.", "The resistivity times λ is 9.04 × 10⁻¹⁶ Ω m² in the ab plane and 11.1 along c, with a harmonic mean of 9.64.", "The remaining notes are on the crystal's structure and ground state.", "The magnetic order is undecided, since the lowest states are too close to rank with confidence. DFT often gives a metal weak moments that the real one lacks, so this one's may not be real."]}, "run_times": {"this_property": ["r²SCAN single point with band energies, 8 runs (12 atoms, 512 k-points, spin-polarised): from 11 s (bands at 56 k-points) to 46 s (bands at 320 k-points) on 16 vCPUs (AMD EPYC), summing to 4.1 min.", "BoltzTraP2, band interpolation and Boltzmann transport, 4 runs (12 atoms, 20 bands): from 7 s (128 irreducible k-points) to 13 s (774 irreducible k-points) on 4 vCPUs (Intel Xeon), summing to 36 s.", "Together these used 68 vCPU-minutes."]}}